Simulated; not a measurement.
{"formula": "YSb", "space_group": "Fm-3m", "property": "the elastic constants, and the bulk, shear and Young's moduli", "method": {"name": "small strains, starting from the crystal as relaxed in PBE", "program": "our DFT code", "run_in": "PBE", "as_run": ["Our DFT code strained the relaxed crystal, in PBE."], "in_general": "The cell is strained slightly along each independent direction, its atoms are relaxed, and the elastic constants are read from the stresses, in the ground state's own method and magnetic order. The moduli are Hill's means for a dense polycrystal at 0 K. They say how a perfect crystal gives at first, and nothing of when it yields or breaks. Our DFT code, VASP or ABINIT gives the forces and stresses, and our own scripts fit the constants to them. Outside our DFT code they also relax the atoms, and they correct VASP's stress for its cutoff."}, "notes": ["Our DFT code strained the relaxed crystal, in PBE."], "values": {"bulk_modulus_in_GPa": 60, "shear_modulus_in_GPa": 36, "Young's_modulus_in_GPa": 89}, "structure": {"cell": {"a": 6.205}, "sites": [["Y", "4a", 0, 0, 0], ["Sb", "4b", 0.5, 0.5, 0.5]], "relaxed_in": "PBE", "starting_structure": "a measured one from the Crystallography Open Database"}, "notes_on_the_results": {"notes": ["Elastic constants in GPa (atoms relaxed under strains of about 2%): C₁₁ = 146, C₁₂ = 17.9, C₄₄ = 23.5.", "A polycrystal, by Hill's mean: bulk modulus 60.5 GPa, shear modulus 35.5 GPa, Young's modulus 89.1 GPa, Poisson's ratio 0.25."]}, "run_times": {"this_calculation": ["Our DFT code, PBE relaxation in a fixed cell for the elastic constants, 2 runs (2 atoms, 19×19×19 k-mesh, 1 step): 3 to 5 s each on 16 vCPUs."]}}